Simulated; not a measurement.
{"material": "SrZr₀.₅Sn₀.₅O₃/Ba₀.₅Ca₀.₅Hf₀.₇₅Ge₀.₂₅O₃ on LaInO₃(001)", "family": "junctions of perovskite oxides", "design": {"substrate": "LaInO3", "face": "001", "first": "SrZr0.5Sn0.5O3", "second": "Ba0.5Ca0.5Hf0.75Ge0.25O3"}, "junction": "SrZr₀.₅Sn₀.₅O₃/Ba₀.₅Ca₀.₅Hf₀.₇₅Ge₀.₂₅O₃ on LaInO₃(001)", "structure": "perovskite", "substrate": "LaInO₃", "face": "(001)", "method": {"program": "dft", "version": "0.2.0 for most permittivities and relaxations of superlattices", "settings": "PAW at 520 eV. Each layer is relaxed in r²SCAN as a strained bulk crystal. Its band edges are those of a dielectric-dependent hybrid, which is PBE0 with its share of exact exchange set once to the inverse of the layer's electronic permittivity in r²SCAN. r²SCAN adds the shifts from a finer k-mesh and from spin–orbit coupling. The potentials at the atoms of an r²SCAN superlattice line up the two layers, whose middles are held while the interfaces relax, and the barriers are the mean of its two interfaces'."}, "check_against_measurements": {"summary": "The barrier for holes was compared with five measured junctions (Schafranek et al., 2011; Treske et al., 2015; Baniecki et al., 2017; Kim et al., 2019; Hoffmann et al., 2026), which are too few for a verdict. Two of the five are photoemission values that their authors think 0.3 and 0.4 eV too small, and two more junctions were left out since laboratories disagree. Its mean error was 0.58 eV in a value, more than the measured values' mean size of 0.34 eV, and 0.43 eV in a change between two junctions, which beats predicting no change (0.73 eV) only through one of the five. Two barriers calculated as 1.1 eV were measured as 0.16 and 0.30 eV, and one calculated as −0.54 eV as 0.15 eV. HSE06, which hadn't been chosen beforehand, did better on the same five, with 0.37 eV in a value and 0.16 eV in a change. The barrier for electrons did worse than predicting no change, with a mean error of 1.2 eV on six junctions, whose values were derived from valence offsets and gaps, or from tunnelling fits that their authors call underestimates (Kim et al., 2017 and 2019; Cho et al., 2021). Alloys and the gaps are unchecked.", "properties": {"barrier for holes": {"bar": "missed, with too few cases, an error in a change of 0.43 eV, against a bar of 0.35 and 0.73 for predicting no change, and an error in a value of 0.58 eV, against a bar of 0.17", "least_change_taken_as_resolved": "0.75 eV"}}, "failed": {"barrier for electrons": "an error in a change of 0.83 eV, against a bar of 0.13 and 0.27 for predicting no change"}}, "warnings": "An alloy is one small ordered cell, the interfaces are undoped, and the atoms don't vibrate. Whether a layer could be grown, or would relax its strain, separate or take another structure, is untested. Each bulk layer keeps a centre of inversion, so a ferroelectric is calculated unpolarised. The superlattice's free planes can polarise. In five junctions with a titanate, barring their moves in the plane changed the r²SCAN line-up by up to 0.05 eV. Relaxed in the DFT code's r²SCAN, eleven alloys' lattice constants lay from 0.1% below to 0.8% above the interpolated ones, so an alloy's strains can be out by that much. Two B cations in equal amounts are in rock-salt order, whose gap may be far from a random alloy's. The layers share an AO plane at one interface and a BO₂ plane at the other, and the barriers are the mean of the two. Those planes leave no charge even where the cations' valences differ, so any electron gas is left out.", "definitions": "The barrier for electrons is the second layer's conduction edge less the first's, and that for holes is the first's valence edge less the second's. Of the four methods, the last is the result, and the only one that the check against measurements speaks of. The substrate only sets the lattice in the plane. Strain is positive under tension, against a lattice that in an alloy is interpolated linearly between calculated ones.", "barriers_from_the_first_layer_into_the_second_eV": {"r²SCAN": {"electrons": -0.464, "holes": -0.076}, "HSE06": {"electrons": -0.444, "holes": -0.102}, "dielectric-dependent hybrid": {"electrons": -0.509, "holes": -0.182}, "that hybrid with spin–orbit coupling": {"electrons": -0.514, "holes": -0.18}}, "calculated_alignment": "straddling (type I)", "layers": [{"material": "SrZr₀.₅Sn₀.₅O₃", "is_an_ordered_model_of_an_alloy": true, "strains_along_the_cell_vectors_in_the_plane_percent": [1.23, 1.23], "principal_strains_in_the_plane_percent": [1.23, 1.23], "strain_along_the_growth_percent": -0.87, "mean_bonds_A": {"Zr–O": 2.099, "Sn–O": 2.073}, "mean_B_O_B_angles_degrees": {"in the plane": 159.8, "across the plane": 156.6}, "electronic_permittivity_r2scan": 4.02, "share_of_exact_exchange": 0.248, "orbitals_of_the_edges_r2scan": {"valence": {"O 2p": 0.993}, "conduction": {"O 2s": 0.122, "O 2p": 0.11, "Zr 5s": 0.016, "Zr 4d": 0.422, "Sn 5s": 0.329}}, "gap_eV": {"r²SCAN": 4.673, "HSE06": 5.727, "dielectric-dependent hybrid": 6.468, "that hybrid with spin–orbit coupling": 6.471}, "structure_before_relaxing_A": {"symbols": ["O", "O", "O", "O", "O", "O", "O", "O", "O", "O", "O", "O", "Zr", "Sn", "Sn", "Zr", "Sr", "Sr", "Sr", "Sr"], "cell": [[5.839, 0.0, 0.0], [0.0, 5.839, 0.0], [0.0, 0.0, 8.097343]], "positions": [[1.313775, 1.605725, -0.202438], [4.233275, 1.313775, 0.202438], [1.605725, 4.525225, -0.202438], [4.525225, 4.233275, 0.202438], [0.291943, 0.0, 2.024336], [2.627557, 2.9195, 2.024336], [1.313775, 1.605725, 4.25111], [4.233275, 1.313775, 3.846233], [1.605725, 4.525225, 4.25111], [4.525225, 4.233275, 3.846233], [-0.291943, 0.0, 6.073007], [3.211443, 2.9195, 6.073007], [0.0, 0.0, 0.0], [2.9195, 2.9195, 0.0], [0.0, 0.0, 4.048671], [2.9195, 2.9195, 4.048671], [2.9195, 0.0, 2.024336], [0.0, 2.9195, 2.024336], [2.9195, 0.0, 6.073007], [0.0, 2.9195, 6.073007]]}, "structure_after_relaxing_A": {"symbols": ["O", "O", "O", "O", "O", "O", "O", "O", "O", "O", "O", "O", "Zr", "Sn", "Sn", "Zr", "Sr", "Sr", "Sr", "Sr"], "cell": [[5.839, 0.0, 0.0], [0.0, 5.839, 0.0], [-0.006674, 0.0, 8.086005]], "positions": [[1.309254, 1.620212, 7.789455], [4.215323, 1.312558, 0.294043], [1.617003, 4.526442, 7.791962], [4.523072, 4.218788, 0.29655], [0.40932, 0.081548, 2.037582], [2.506843, 3.001048, 2.00542], [1.292486, 1.606942, 4.337046], [4.232091, 1.299288, 3.746453], [1.600235, 4.539712, 4.339552], [4.53984, 4.232058, 3.748959], [5.423006, -0.081548, 6.048423], [3.325483, 2.837952, 6.080585], [-0.0, -0.0, 0.0], [2.9195, 2.9195, -0.0], [-0.003337, 0.0, 4.043002], [2.916163, 2.9195, 4.043002], [2.949861, -0.141152, 2.017375], [-0.033698, 2.778348, 2.025627], [2.882465, 0.141152, 6.06863], [0.027024, 3.060652, 6.060378]]}}, {"material": "Ba₀.₅Ca₀.₅Hf₀.₇₅Ge₀.₂₅O₃", "is_an_ordered_model_of_an_alloy": true, "strains_along_the_cell_vectors_in_the_plane_percent": [2.76, 2.76], "principal_strains_in_the_plane_percent": [2.76, 2.76], "strain_along_the_growth_percent": -0.98, "mean_bonds_A": {"Hf–O": 2.097, "Ge–O": 1.971}, "mean_B_O_B_angles_degrees": {"in the plane": 165.4, "across the plane": 159.2}, "electronic_permittivity_r2scan": 4.25, "share_of_exact_exchange": 0.235, "orbitals_of_the_edges_r2scan": {"valence": {"O 2p": 0.992}, "conduction": {"O 2s": 0.188, "O 2p": 0.155, "Hf 6s": 0.092, "Hf 5d": 0.191, "Ge 4s": 0.31, "Ba 6s": 0.032, "Ca 4s": 0.022}}, "gap_eV": {"r²SCAN": 4.133, "HSE06": 5.181, "dielectric-dependent hybrid": 5.777, "that hybrid with spin–orbit coupling": 5.777}, "structure_before_relaxing_A": {"symbols": ["O", "O", "O", "O", "O", "O", "O", "O", "O", "O", "O", "O", "Hf", "Hf", "Hf", "Ge", "Ba", "Ca", "Ba", "Ca"], "cell": [[5.839, 0.0, 0.0], [0.0, 5.839, 0.0], [0.0, 0.0, 7.90565]], "positions": [[1.313775, 1.605725, -0.19763], [4.233275, 1.313775, 0.19763], [1.605725, 4.525225, -0.19763], [4.525225, 4.233275, 0.19763], [0.291966, 0.0, 1.976412], [2.627534, 2.9195, 1.976412], [1.313775, 1.605725, 4.150455], [4.233275, 1.313775, 3.755195], [1.605725, 4.525225, 4.150455], [4.525225, 4.233275, 3.755195], [-0.291966, 0.0, 5.929237], [3.211466, 2.9195, 5.929237], [0.0, 0.0, 0.0], [2.9195, 2.9195, 0.0], [0.0, 0.0, 3.952825], [2.9195, 2.9195, 3.952825], [2.9195, 0.0, 1.976412], [0.0, 2.9195, 1.976412], [2.9195, 0.0, 5.929237], [0.0, 2.9195, 5.929237]]}, "structure_after_relaxing_A": {"symbols": ["O", "O", "O", "O", "O", "O", "O", "O", "O", "O", "O", "O", "Hf", "Hf", "Hf", "Ge", "Ba", "Ca", "Ba", "Ca"], "cell": [[5.839, 0.0, 0.0], [0.0, 5.839, 0.0], [-0.050909, 0.013331, 7.956893]], "positions": [[1.199726, 1.691905, 7.617893], [4.194166, 1.282591, -0.047322], [1.593925, 4.56974, 8.004214], [4.588365, 4.160426, 0.339], [0.145974, 0.385102, 2.000119], [2.647212, 2.740766, 2.10578], [1.394893, 1.600211, 4.249084], [4.319665, 1.53143, 4.021536], [1.468426, 4.320902, 3.935357], [4.393198, 4.25212, 3.707808], [5.642117, -0.371771, 5.956773], [3.140879, 3.111566, 5.851112], [-0.0, -0.0, 0.0], [2.9195, 2.9195, 0.0], [-0.025455, 0.006666, 3.978446], [2.894045, 2.926166, 3.978446], [2.935725, -0.021708, 2.036729], [0.090698, 2.848967, 2.138107], [2.852366, 0.03504, 5.920163], [-0.141607, 3.003364, 5.818786]]}}], "superlattice": {"thicknesses_A": {"Ba₀.₅Ca₀.₅Hf₀.₇₅Ge₀.₂₅O₃": 21.9, "SrZr₀.₅Sn₀.₅O₃": 26.3}, "atoms_held": [1, 3, 6, 8, 11, 14, 17, 20, 23, 26, 29, 31, 34, 36, 39, 42, 45, 48, 51, 53, 56, 59, 63, 66, 70, 73, 76, 79, 82, 85, 89, 92, 95, 98, 102, 105, 108, 111, 115, 118], "structure_before_relaxing_A": {"symbols": ["O", "O", "O", "O", "O", "O", "O", "O", "O", "O", "O", "O", "O", "O", "O", "O", "O", "O", "O", "O", "O", "O", "O", "O", "O", "O", "O", "O", "O", "O", "O", "O", "O", "Hf", "Hf", "Hf", "Hf", "Hf", "Hf", "Hf", "Hf", "Ge", "Ge", "Ge", "Ba", "Ba", "Ba", "Ca", "Ca", "Ca", "Ba", "Ba", "Ca", "Ca", "Ca", "O", "O", "O", "O", "O", "O", "O", "O", "O", "O", "O", "O", "O", "O", "O", "O", "O", "O", "O", "O", "O", "O", "O", "O", "O", "O", "O", "O", "O", "O", "O", "O", "O", "O", "O", "O", "O", "O", "O", "Zr", "Zr", "Zr", "Sn", "Sn", "Sn", "Sn", "Sn", "Sn", "Sn", "Zr", "Zr", "Zr", "Sr", "Sr", "Sr", "Sr", "Sr", "Sr", "Sr", "Sr", "Sr", "Sr", "Sr", "Sr", "Sr"], "cell": [[5.839, 0.0, 0.0], [0.0, 5.839, 0.0], [-0.16169, 0.03666, 48.160972]], "positions": [[1.088945, 1.715234, 47.821972], [1.199726, 1.691905, 7.617893], [1.148817, 1.705236, 15.574786], [4.143257, 1.295922, 7.909571], [4.092348, 1.309253, 15.866464], [1.644834, 4.556409, 0.047321], [1.593925, 4.56974, 8.004214], [1.543016, 4.583071, 15.961107], [4.537456, 4.173757, 8.295893], [4.486547, 4.187088, 16.252786], [0.145974, 0.385102, 2.000119], [0.095065, 0.398433, 9.957012], [0.044156, 0.411764, 17.913905], [2.647212, 2.740766, 2.10578], [2.596303, 2.754097, 10.062673], [2.545394, 2.767428, 18.019566], [1.394893, 1.600211, 4.249084], [1.343984, 1.613542, 12.205977], [1.293075, 1.626873, 20.16287], [4.319665, 1.53143, 4.021536], [4.268756, 1.544761, 11.978429], [4.217847, 1.558092, 19.935322], [1.468426, 4.320902, 3.935357], [1.417517, 4.334233, 11.89225], [1.366608, 4.347564, 19.849143], [4.393198, 4.25212, 3.707808], [4.342289, 4.265451, 11.664701], [4.29138, 4.278782, 19.621594], [5.642117, 5.467229, 5.956773], [5.591208, 5.48056, 13.913666], [3.140879, 3.111566, 5.851112], [3.08997, 3.124897, 13.808005], [3.039061, 3.138228, 21.764898], [0.0, -0.0, 0.0], [5.788091, 0.013331, 7.956893], [5.737182, 0.026662, 15.913786], [2.868591, 2.932831, 7.956893], [2.817682, 2.946162, 15.913786], [5.813545, 0.006666, 3.978446], [5.762636, 0.019997, 11.935339], [5.711727, 0.033328, 19.892232], [2.894045, 2.926166, 3.978446], [2.843136, 2.939497, 11.935339], [2.792227, 2.952828, 19.892232], [2.935725, 5.817292, 2.036729], [2.884816, 5.830623, 9.993622], [2.833907, 5.843954, 17.950515], [0.090698, 2.848967, 2.138107], [0.039789, 2.862298, 10.095], [-0.01112, 2.875629, 18.051893], [2.852366, 0.03504, 5.920163], [2.801457, 0.048371, 13.877056], [5.697393, 3.003364, 5.818786], [5.646484, 3.016695, 13.775679], [5.595575, 3.030026, 21.732572], [1.17426, 1.656872, 23.606407], [1.167586, 1.656872, 31.692412], [1.160912, 1.656872, 39.778417], [4.073655, 1.349218, 24.197], [4.066981, 1.349218, 32.283005], [4.060307, 1.349218, 40.36901], [4.215323, 1.312558, 0.294043], [1.482009, 4.563102, 23.608914], [1.475335, 4.563102, 31.694919], [1.468661, 4.563102, 39.780924], [4.381404, 4.255448, 24.199507], [4.37473, 4.255448, 32.285512], [4.368056, 4.255448, 40.371517], [4.523072, 4.218788, 0.29655], [0.267652, 0.118208, 25.940539], [0.260978, 0.118208, 34.026544], [0.254304, 0.118208, 42.112549], [2.365175, 3.037708, 25.908377], [2.358501, 3.037708, 33.994382], [2.351827, 3.037708, 42.080387], [1.150818, 1.643602, 28.240003], [1.144144, 1.643602, 36.326008], [1.13747, 1.643602, 44.412013], [4.090423, 1.335948, 27.64941], [4.083749, 1.335948, 35.735415], [4.077075, 1.335948, 43.82142], [1.458567, 4.576372, 28.242509], [1.451893, 4.576372, 36.328514], [1.445219, 4.576372, 44.414519], [4.398172, 4.268718, 27.651916], [4.391498, 4.268718, 35.737921], [4.384824, 4.268718, 43.823926], [5.288012, 5.794112, 21.865375], [5.281338, 5.794112, 29.95138], [5.274664, 5.794112, 38.037385], [5.26799, 5.794112, 46.12339], [3.183815, 2.874612, 29.983542], [3.177141, 2.874612, 38.069547], [3.170467, 2.874612, 46.155552], [5.697332, 0.03666, 23.902957], [5.690658, 0.03666, 31.988962], [5.683984, 0.03666, 40.074967], [2.777832, 2.95616, 23.902957], [2.771158, 2.95616, 31.988962], [2.764484, 2.95616, 40.074967], [2.9195, 2.9195, 0.0], [5.693995, 0.03666, 27.945959], [5.687321, 0.03666, 36.031964], [5.680647, 0.03666, 44.117969], [2.774495, 2.95616, 27.945959], [2.767821, 2.95616, 36.031964], [2.761147, 2.95616, 44.117969], [2.808193, 5.734508, 25.920332], [2.801519, 5.734508, 34.006337], [2.794845, 5.734508, 42.092342], [5.663634, 2.815008, 25.928584], [5.65696, 2.815008, 34.014589], [5.650286, 2.815008, 42.100594], [2.747471, 0.177812, 21.885582], [2.740797, 0.177812, 29.971587], [2.734123, 0.177812, 38.057592], [2.727449, 0.177812, 46.143597], [5.724356, 3.097312, 29.963335], [-0.121318, 3.097312, 38.04934], [-0.127992, 3.097312, 46.135345]]}, "structure_after_relaxing_A": {"symbols": ["O", "O", "O", "O", "O", "O", "O", "O", "O", "O", "O", "O", "O", "O", "O", "O", "O", "O", "O", "O", "O", "O", "O", "O", "O", "O", "O", "O", "O", "O", "O", "O", "O", "Hf", "Hf", "Hf", "Hf", "Hf", "Hf", "Hf", "Hf", "Ge", "Ge", "Ge", "Ba", "Ba", "Ba", "Ca", "Ca", "Ca", "Ba", "Ba", "Ca", "Ca", "Ca", "O", "O", "O", "O", "O", "O", "O", "O", "O", "O", "O", "O", "O", "O", "O", "O", "O", "O", "O", "O", "O", "O", "O", "O", "O", "O", "O", "O", "O", "O", "O", "O", "O", "O", "O", "O", "O", "O", "O", "Zr", "Zr", "Zr", "Sn", "Sn", "Sn", "Sn", "Sn", "Sn", "Sn", "Zr", "Zr", "Zr", "Sr", "Sr", "Sr", "Sr", "Sr", "Sr", "Sr", "Sr", "Sr", "Sr", "Sr", "Sr", "Sr"], "cell": [[5.839, 0.0, 0.0], [0.0, 5.839, 0.0], [-0.16169, 0.03666, 48.160972]], "positions": [[1.215354, 1.611541, 47.867991], [1.199726, 1.691905, 7.617893], [1.132716, 1.715156, 15.584004], [4.143257, 1.295922, 7.909571], [4.097159, 1.314362, 15.926923], [1.654733, 4.516732, -0.166768], [1.593925, 4.56974, 8.004214], [1.557165, 4.594573, 15.935725], [4.537456, 4.173757, 8.295893], [4.490118, 4.175241, 16.254481], [0.192339, 0.292256, 1.989984], [0.095065, 0.398433, 9.957012], [0.100622, 0.356855, 17.933274], [2.538112, 2.789616, 2.108052], [2.596303, 2.754097, 10.062673], [2.498961, 2.819794, 18.048969], [1.370312, 1.601769, 4.245486], [1.343984, 1.613542, 12.205977], [1.358198, 1.602195, 20.240598], [4.301589, 1.530389, 3.946855], [4.268756, 1.544761, 11.978429], [4.226001, 1.510441, 19.855477], [1.451698, 4.317544, 3.999774], [1.417517, 4.334233, 11.89225], [1.477177, 4.404349, 20.069121], [4.364815, 4.251611, 3.709516], [4.342289, 4.265451, 11.664701], [4.391759, 4.214637, 19.593424], [5.616953, 5.483864, 5.957107], [5.591208, 5.48056, 13.913666], [3.15223, 3.087045, 5.850779], [3.08997, 3.124897, 13.808005], [3.243067, 3.071, 21.772113], [0.006442, -0.001381, -0.031783], [5.788091, 0.013331, 7.956893], [5.741403, 0.010583, 15.928352], [2.868591, 2.932831, 7.956893], [2.796582, 2.942166, 15.929216], [5.799722, -0.011201, 3.969028], [5.762636, 0.019997, 11.935339], [5.773251, 0.044775, 19.937916], [2.878218, 2.936291, 3.979668], [2.843136, 2.939497, 11.935339], [2.856967, 2.942667, 19.926113], [2.909445, 5.807897, 1.995672], [2.884816, 5.830623, 9.993622], [2.856976, 5.812731, 17.999851], [0.055256, 2.80399, 2.192342], [0.039789, 2.862298, 10.095], [-0.106993, 2.825601, 17.996071], [2.848486, 0.043835, 5.910241], [2.801457, 0.048371, 13.877056], [5.713468, 3.009812, 5.837565], [5.646484, 3.016695, 13.775679], [5.693359, 3.095463, 21.699574], [1.079052, 1.760221, 23.456862], [1.167586, 1.656872, 31.692412], [1.161723, 1.65727, 39.768601], [4.00449, 1.321067, 24.035853], [4.066981, 1.349218, 32.283005], [4.06087, 1.345518, 40.365902], [4.241757, 1.292377, 0.064159], [1.539707, 4.645449, 23.66077], [1.475335, 4.563102, 31.694919], [1.472646, 4.563481, 39.796705], [4.379192, 4.251432, 24.197519], [4.37473, 4.255448, 32.285512], [4.372551, 4.253361, 40.375567], [4.634744, 4.137002, 0.384786], [0.245015, 0.180682, 25.91194], [0.260978, 0.118208, 34.026544], [0.251399, 0.151223, 42.112452], [2.374227, 2.9713, 25.858098], [2.358501, 3.037708, 33.994382], [2.361432, 3.004625, 42.085157], [1.148705, 1.645967, 28.237686], [1.144144, 1.643602, 36.326008], [1.149598, 1.632347, 44.448664], [4.086692, 1.336544, 27.641377], [4.083749, 1.335948, 35.735415], [4.083434, 1.329998, 43.893209], [1.456304, 4.581062, 28.183317], [1.451893, 4.576372, 36.328514], [1.453251, 4.577903, 44.36743], [4.393, 4.27533, 27.614114], [4.391498, 4.268718, 35.737921], [4.38363, 4.272828, 43.792033], [5.34649, 5.587914, 21.879284], [5.287283, 5.783716, 29.940563], [5.274664, 5.794112, 38.037385], [5.316752, 5.699117, 46.123564], [3.172853, 2.887269, 29.967083], [3.177141, 2.874612, 38.069547], [3.143664, 3.018852, 46.168402], [5.709415, 0.036523, 23.878909], [5.690658, 0.03666, 31.988962], [5.685382, 0.039329, 40.074611], [2.755422, 2.972391, 23.818026], [2.771158, 2.95616, 31.988962], [2.76737, 2.953203, 40.077701], [2.967695, 2.916302, 0.033751], [5.690279, 0.044497, 27.928271], [5.687321, 0.03666, 36.031964], [5.691113, 0.024125, 44.115556], [2.770421, 2.950263, 27.912174], [2.767821, 2.95616, 36.031964], [2.764313, 2.96131, 44.129751], [2.814969, 5.727712, 25.886938], [2.801519, 5.734508, 34.006337], [2.799958, 5.735383, 42.100558], [5.6581, 2.827844, 25.880037], [5.65696, 2.815008, 34.014589], [5.657512, 2.815931, 42.103536], [2.825475, 0.127029, 21.884191], [2.736075, 0.1741, 29.953352], [2.734123, 0.177812, 38.057592], [2.743811, 0.149281, 46.124469], [5.72236, 3.097982, 29.951343], [-0.121318, 3.097312, 38.04934], [-0.127188, 3.056772, 46.189111]]}}, "run_times": ["r²SCAN relaxation of a strained layer in the DFT code, 4 runs (20 atoms): 39 to 93 s each on 16 vCPUs (AMD EPYC, Intel Xeon).", "r²SCAN bands and permittivity of a strained layer in the DFT code, 2 runs (20 atoms): 103 to 104 s each on 16 vCPUs (AMD EPYC, Intel Xeon).", "r²SCAN, HSE06, dielectric-dependent hybrid and spin–orbit levels of a strained layer in the DFT code, 2 runs (20 atoms): 249 to 509 s each on 16 vCPUs (Intel Xeon).", "r²SCAN relaxation of the superlattice (120 atoms): 243 s on 16 vCPUs (AMD EPYC)."]}